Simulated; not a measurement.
{"formula": "Ca(N2H4)2(BH4)2", "space_group": "C2/m", "property": "spin–orbit splittings at the band edges", "method": {"name": "r²SCAN with spin–orbit coupling", "program": "dft", "known_error": "In our tests on 11 semiconductors with no atom heavier than tellurium, r²SCAN's split-off energies were typically 5% under the measured ones (in Carrier and Wei, arXiv:cond-mat/0403409), while its gaps are usually too narrow, and its spin splittings have had only one test against measurement (Sakano et al., arXiv:1205.3005)."}, "notes": ["The bands, and so the gap, were made self-consistent with spin–orbit coupling, with no atom moved.", "The crystal has an inversion, which with time reversal keeps every level twofold, so no band's spins are split.", "Coordinates of k are in the reciprocal axes of the conventional cell.", "The remaining notes are on the crystal's structure and ground state.", "The gap in r²SCAN+rVV10 is typically 20 to 30% too narrow, by our tests."], "structure": {"cell": {"a": 9.799, "b": 8.539, "c": 4.561, "beta": 109.42}, "sites": [["Ca", "2a", 0, 0, 0], ["B", "4i", 0.2877, 0, 0.0165], ["N", "8j", 0.0479, 0.2095, 0.4087], ["H", "4i", 0.2923, 0, 0.7516], ["H", "4i", 0.4087, 0, 0.2072], ["H", "8j", 0.0456, 0.3181, 0.3124], ["H", "8j", 0.1493, 0.1949, 0.5643], ["H", "8j", 0.224, 0.118, 0.0556]], "relaxed_in": "r²SCAN+rVV10", "starting_structure": "a calculated one from the Materials Cloud three-dimensional crystals database, as copied in the data set Massive Atomic Diversity"}, "values": {"r²SCAN_gap_without_the_coupling_eV": 6.25, "r²SCAN_gap_with_the_coupling_eV": 6.25, "valence_top_at": "near k = (0.32, 0, −0.32)", "conduction_bottom_at": "near k = (0, 0.03, 0.5)", "valence_spin_splitting_meV": 0, "valence_spin_splitting_coefficient_α_eV_Å": 0, "conduction_spin_splitting_meV": 0, "conduction_spin_splitting_coefficient_α_eV_Å": 0}, "ground_state": {"method": "r²SCAN+rVV10", "program": "dft", "energy_above_hull_meV_per_atom": 180, "magnetic_order": "none"}, "notes_on_the_results": {"notes": ["Without the coupling, neither edge is a threefold level that lies clear of the other bands, so no split-off energy is given."]}, "run_times": {"this_property": ["r²SCAN single point (23 atoms, 60 k-points): 8 s on 4 vCPUs (AMD EPYC).", "r²SCAN single point (23 atoms, 256 k-points): 5 s on 16 vCPUs (AMD EPYC).", "r²SCAN single point with band energies, 3 runs (23 atoms, 60 k-points): from 4 s (bands at 61 k-points) to 8 s (bands at 106 k-points) on 16 vCPUs (AMD EPYC), summing to 19 s.", "r²SCAN+SOC single point with band energies (23 atoms, 60 k-points, with a search for the band edges over many further k-points): 9 s on 16 vCPUs (AMD EPYC).", "Together these used 9.3 vCPU-minutes."]}}